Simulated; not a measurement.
{"formula": "Pd2As", "space_group": "P-62m", "property": "electric field gradients and quadrupole couplings", "method": {"name": "r²SCAN", "program": "dft", "known_error": "In our tests on 74 crystals, 83 quadrupole couplings of various elements lay typically 10% from the measured ones, and within 25% four times in five, though small ones can be far off."}, "notes": ["The gradients are for atoms at rest. Vzz is the tensor's principal value of largest size. A coupling is the size of eQVzz/h, for the isotope's tabulated quadrupole moment Q (Stone, IAEA, INDC(NDS)-0833, 2021). A site's number counts its element's sites in the structure's order.", "The remaining notes are on the crystal's structure and ground state.", "A real form can lie above another if it is made at high pressure or temperature. DFT can also misrank two forms, as r²SCAN puts rutile above anatase, and hcp Co above bcc."], "caution": "Some of these results are doubtful; see the notes after them.", "values": {"sites": {"Pd1": {"Vzz_1e21_V_per_m2": null}, "Pd2": {"Vzz_1e21_V_per_m2": null}, "As1": {"Vzz_1e21_V_per_m2": -4.24, "asymmetry": 0.0, "Vzz_axis": "along c", "isotope": "75As", "quadrupole_coupling_size_MHz": 31.9, "highest_NQR_line_MHz": 16.0}, "As2": {"Vzz_1e21_V_per_m2": 6.02, "asymmetry": 0.0, "Vzz_axis": "along c", "isotope": "75As", "quadrupole_coupling_size_MHz": 45.3, "highest_NQR_line_MHz": 22.6}}}, "structure": {"cell": {"a": 6.662, "c": 3.663}, "sites": [["Pd", "3f", 0.3943, 0, 0], ["Pd", "3g", 0.7352, 0, 0.5], ["As", "1a", 0, 0, 0], ["As", "2d", "1/3", "2/3", 0.5]], "relaxed_in": "r²SCAN", "starting_structure": "a calculated one from the Materials Project"}, "ground_state": {"method": "r²SCAN", "program": "dft", "energy_above_hull_meV_per_atom": 14, "magnetic_order": "none"}, "notes_on_the_results": {"notes": ["In 10²¹ V/m², Vzz comes out as −0.7 (asymmetry 0.44) at Pd1 and −2.53 (asymmetry 0.03) at Pd2. That isn't given as a value, since it's what is left of large parts that cancel, on which our codes have disagreed.", "By Löwdin's projections, As1's p orbital along the axis of Vzz holds 1.20 electrons, and the two across it 1.17 each on average; As2's p orbital along the axis of Vzz holds 1.14 electrons, and the two across it 1.20 each on average. These counts move charge from anions to cations, so they compare only between sites with like neighbours, and to about 0.03 electron. In our tests an imbalance of under 0.2 electron followed the gradient poorly.", "The remaining notes are on the crystal's structure and ground state.", "Another structure of this formula, a measured one (COD 9012381) in space group Cmc2_1, lies 12 meV per atom below the crystal."]}, "run_times": {"this_property": ["r²SCAN single point with electric field gradients (9 atoms, 3,234 k-points): 24 s on 16 vCPUs (AMD EPYC).", "r²SCAN single point with electric field gradients (9 atoms, 1,700 k-points): 49 s on 4 vCPUs (AMD EPYC).", "r²SCAN single point (9 atoms, 896 k-points): 39 s on 4 vCPUs (AMD EPYC).", "Together these used 12 vCPU-minutes."]}}